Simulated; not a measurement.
{"material": "amorphous Ta₀.₈Y₀.₂O₂.₃ on monolayer WS₂", "family": "amorphous insulators on monolayer channels", "design": {"channel": "WS2", "host": "Ta", "guest": "Y", "share": 0.2, "nitrogen": 0}, "what": "one periodic stack of amorphous Ta₀.₈Y₀.₂O₂.₃ and monolayer WS₂, with two interfaces", "formula": "Ta27W12Y7H8O82S24", "method": "A stack is periodic, with one perfect trigonal prismatic sheet of 12 formula units between the two faces of a film of the insulator. The film was melted and quenched alone by the learned potential PET-MAD, with every mass set to 25 u, and four hydrogens on each face, which extra anions balance (two H₂O in an oxide). Restraints kept it within 21 Å, the anions apart, and each hydrogen on an anion near its face. That potential, with D3's dispersion, laid the sheet on the film and set the stack's height. Then r²SCAN+rVV10 relaxed its atoms for up to about eight steps at Γ, and r²SCAN at one other k-point lined up the sheet and the film's middle by the potentials at their atoms. The insulator's edges are medians over 6 cells of the glass alone, which PET-MAD quenched and r²SCAN relaxed. They are from PBE0 with 1/ε∞ of exact exchange, in one snapshot of PET-MAD's zero-point and 300 K vibrations. The sheet is cut from the 2H crystal, as r²SCAN+rVV10 relaxes that. Its edges are the free sheet's in HSE06, each moved as spin–orbit coupling moves r²SCAN's. The code is our DFT code, but for the crystal, the spin–orbit shifts and the glass's ε∞, which are VASP's.", "check_against_measurements": {"summary": "This method failed its check, against 20 barriers for holes by photoemission on MoS₂ and WS₂ of one or more layers. A change of insulator was 1.31 eV off (root mean square), where 0.5 was allowed and predicting no change gives 1.28. The values were 1.0 eV off, and the worst, one each of TiO₂ and ZnO, 2.5 eV. Three changes of channel on silica were 0.95 eV off, against 0.57. Six conduction edges by internal photoemission were from 0.4 eV too low to 1.4 eV too high. These figures are from before hydrogen was tethered to the anions in the melt. The channel's gap, which the barrier for electrons subtracts, is unchecked, as are the density, the permittivity and the bonds.", "properties": {}}, "caveats": ["The barriers rest on the dipoles of the film's faces, which the potential and the assumed amount of hydrogen set, and the standard errors leave that out. The potential feels no long-range field, and nothing keeps a film unpolarised. So a stack's barriers are for the film's middle, between faces whose own can differ by 2 eV. An insulator that is grown on a sheet may meet it quite differently, and its screening of the sheet's gap isn't included.", "A stack has a gap if r²SCAN gives it over 0.3 eV at its one k-point. The others are averaged in, and the mean is unsound if they are the majority.", "By our own rule, a cell is partly crystallised if its cations' strongest Bragg peak is over half a perfect crystal's. Glassy ones have 0.15 to 0.4 of it, and some lie between.", "The hybrid's gaps of these glasses can miss those of real films by about 2 eV either way. Silica's is 9.9 eV against a measured 8.9 (Afanas'ev and Stesmans, 2000).", "The quick quench leaves defects in some films, such as molecules of water, or silicon with under four anions."], "this_stack": {"electron_barrier_ev": 1.185, "hole_barrier_ev": 2.295, "r2scan_gap_at_one_k_point_ev": 2.481}, "mean_of_all_stacks": {"electron_barrier_ev": 1.006, "hole_barrier_ev": 2.474, "percent_with_a_gap": 100.0}, "partly_crystallised": false, "strongest_bragg_peak_of_the_cations": 0.298, "closest_pair_across_without_hydrogen": {"atoms": "S–O", "angstrom": 3.02}, "hydrogens_on_no_anion": 0, "oxygens_with_two_or_more_hydrogens": 1, "quench_ps": 13.8, "structure_from_learned_potential": {"lattice_angstrom": [[10.97, 0.0, 0.0], [-5.485, 9.5, 0.0], [0.0, 0.0, 24.944]], "sites_fractional": [["W", 0.2006, 0.6885, 0.054], ["S", 0.8665, 0.3547, 0.9921], ["S", 0.8686, 0.3558, 0.1173], ["W", 0.3669, 0.0217, 0.0545], ["S", 0.0336, 0.688, 0.9914], ["S", 0.0342, 0.6894, 0.1166], ["W", 0.2004, 0.1881, 0.0538], ["S", 0.867, 0.8547, 0.991], ["S", 0.8667, 0.8553, 0.1155], ["W", 0.3674, 0.5215, 0.0537], ["S", 0.0338, 0.1888, 0.9911], ["S", 0.0339, 0.1884, 0.116], ["W", 0.5327, 0.8541, 0.0542], ["S", 0.2002, 0.5218, 0.9911], ["S", 0.2014, 0.5222, 0.116], ["W", 0.5338, 0.3554, 0.055], ["S", 0.2013, 0.0214, 0.9914], ["S", 0.1994, 0.0212, 0.1166], ["W", 0.6998, 0.6881, 0.0537], ["S", 0.3683, 0.3544, 0.9915], ["S", 0.3661, 0.3553, 0.1169], ["W", 0.8673, 0.0219, 0.0537], ["S", 0.5337, 0.6884, 0.9911], ["S", 0.5337, 0.6879, 0.1165], ["W", 0.7011, 0.189, 0.0553], ["S", 0.3669, 0.8561, 0.9916], ["S", 0.3664, 0.8548, 0.1168], ["W", 0.8672, 0.5217, 0.0545], ["S", 0.5351, 0.1896, 0.9935], ["S", 0.5334, 0.1883, 0.1177], ["W", 0.0337, 0.855, 0.0537], ["S", 0.7, 0.5206, 0.9918], ["S", 0.701, 0.5233, 0.117], ["W", 0.034, 0.3553, 0.054], ["S", 0.6998, 0.0218, 0.9926], ["S", 0.7006, 0.021, 0.1169], ["Ta", 0.3458, 0.9807, 0.6729], ["Ta", 0.9337, 0.6411, 0.4145], ["O", 0.964, 0.5618, 0.477], ["O", 0.8707, 0.2041, 0.5293], ["O", 0.6279, 0.6312, 0.6112], ["O", 0.3865, 0.5816, 0.4929], ["O", 0.5879, 0.7196, 0.7093], ["O", 0.241, 0.614, 0.7019], ["O", 0.8752, 0.8008, 0.2323], ["Y", 0.611, 0.4071, 0.7931], ["O", 0.6318, 0.609, 0.8195], ["O", 0.0068, 0.734, 0.8229], ["O", 0.693, 0.1646, 0.8861], ["Ta", 0.8301, 0.7688, 0.5826], ["O", 0.9473, 0.6379, 0.7333], ["Ta", 0.5743, 0.4394, 0.353], ["O", 0.9569, 0.8001, 0.4511], ["O", 0.6217, 0.0187, 0.5288], ["O", 0.3974, 0.3451, 0.3174], ["O", 0.6714, 0.5777, 0.3017], ["Ta", 0.5059, 0.5157, 0.669], ["O", 0.0723, 0.3881, 0.4577], ["Y", 0.2494, 0.4443, 0.4102], ["O", 0.6629, 0.2814, 0.4436], ["O", 0.4174, 0.2758, 0.4069], ["O", 0.0681, 0.249, 0.6294], ["O", 0.8034, 0.3908, 0.7536], ["O", 0.3057, 0.7905, 0.5353], ["O", 0.8518, 0.8246, 0.7622], ["O", 0.3127, 0.0134, 0.3304], ["Y", 0.6148, 0.8931, 0.655], ["O", 0.4949, 0.7664, 0.5889], ["O", 0.3313, 0.4277, 0.7121], ["O", 0.9462, 0.3536, 0.827], ["Ta", 0.9447, 0.0937, 0.6743], ["O", 0.0765, 0.4894, 0.2292], ["O", 0.3895, 0.2647, 0.8098], ["O", 0.4464, 0.7052, 0.7943], ["O", 0.7491, 0.8499, 0.529], ["O", 0.5655, 0.1689, 0.7971], ["O", 0.8467, 0.2028, 0.3274], ["O", 0.7259, 0.5546, 0.4099], ["O", 0.4258, 0.0267, 0.469], ["O", 0.7736, 0.1249, 0.4268], ["O", 0.5149, 0.4014, 0.5007], ["O", 0.1412, 0.7414, 0.3948], ["Ta", 0.769, 0.2714, 0.3799], ["O", 0.7878, 0.1114, 0.6266], ["O", 0.408, 0.0826, 0.8937], ["O", 0.1228, 0.5196, 0.5614], ["O", 0.9992, 0.2138, 0.241], ["O", 0.3135, 0.5086, 0.6183], ["O", 0.8938, 0.9741, 0.3258], ["O", 0.6386, 0.308, 0.3402], ["Ta", 0.2599, 0.1513, 0.353], ["Ta", 0.2173, 0.5569, 0.2818], ["O", 0.5087, 0.0221, 0.6161], ["Ta", 0.3772, 0.0781, 0.824], ["O", 0.3763, 0.1394, 0.7061], ["O", 0.1498, 0.1238, 0.2916], ["Ta", 0.5328, 0.7635, 0.3742], ["Ta", 0.9806, 0.4195, 0.5139], ["O", 0.3676, 0.5461, 0.2521], ["O", 0.7007, 0.3122, 0.6414], ["O", 0.9298, 0.7359, 0.3423], ["O", 0.0568, 0.022, 0.7061], ["Ta", 0.9567, 0.5454, 0.8006], ["O", 0.2588, 0.9602, 0.6051], ["Ta", 0.7746, 0.0227, 0.4878], ["O", 0.1469, 0.5983, 0.7995], ["O", 0.5366, 0.1995, 0.548], ["Ta", 0.6561, 0.765, 0.7834], ["Y", 0.7537, 0.1476, 0.7945], ["Ta", 0.3195, 0.7397, 0.7629], ["O", 0.4443, 0.8924, 0.7085], ["Ta", 0.0317, 0.8482, 0.7598], ["Ta", 0.7082, 0.1829, 0.5803], ["O", 0.7991, 0.4731, 0.8552], ["O", 0.0103, 0.8822, 0.5524], ["O", 0.4812, 0.9085, 0.3695], ["O", 0.6504, 0.8403, 0.4341], ["O", 0.8411, 0.909, 0.6366], ["O", 0.322, 0.6474, 0.3597], ["O", 0.2689, 0.0818, 0.5148], ["O", 0.4989, 0.5704, 0.3925], ["Ta", 0.4857, 0.2255, 0.4712], ["Ta", 0.1611, 0.4256, 0.6738], ["O", 0.6372, 0.7887, 0.3147], ["Y", 0.2361, 0.2099, 0.7449], ["O", 0.7707, 0.6256, 0.5292], ["O", 0.3323, 0.8894, 0.8057], ["O", 0.7014, 0.932, 0.8192], ["Ta", 0.0827, 0.9808, 0.4838], ["Ta", 0.0056, 0.1733, 0.3164], ["O", 0.7943, 0.0548, 0.7215], ["O", 0.6389, 0.4878, 0.7096], ["Ta", 0.3354, 0.634, 0.5572], ["O", 0.1721, 0.0289, 0.413], ["O", 0.8542, 0.617, 0.6287], ["Y", 0.6359, 0.4311, 0.5759], ["O", 0.1256, 0.4048, 0.3267], ["O", 0.9088, 0.4546, 0.3814], ["O", 0.8064, 0.3762, 0.5521], ["O", 0.2417, 0.7455, 0.2825], ["O", 0.4564, 0.3606, 0.6289], ["Ta", 0.3851, 0.9848, 0.5463], ["O", 0.1693, 0.0111, 0.7989], ["O", 0.0682, 0.2714, 0.7277], ["O", 0.1331, 0.2238, 0.3793], ["Ta", 0.8387, 0.4771, 0.6788], ["Y", 0.62, 0.6347, 0.4773], ["O", 0.1829, 0.8525, 0.712], ["Ta", 0.8178, 0.782, 0.3034], ["Ta", 0.2906, 0.8391, 0.3493], ["O", 0.9733, 0.0652, 0.4796], ["O", 0.9878, 0.4437, 0.6665], ["H", 0.3954, 0.4787, 0.2643], ["H", 0.0534, 0.1929, 0.2159], ["H", 0.8733, 0.7336, 0.2068], ["H", 0.022, 0.3868, 0.2244], ["H", 0.7183, 0.1206, 0.9144], ["H", 0.5914, 0.1306, 0.8915], ["H", 0.7906, 0.3939, 0.8757], ["H", 0.0396, 0.3675, 0.8235]]}, "structure_after_r2scan": {"lattice_angstrom": [[10.97, 0.0, 0.0], [-5.485, 9.5, 0.0], [0.0, 0.0, 24.944]], "sites_fractional": [["W", 0.2406, 0.7279, 0.055], ["S", 0.9066, 0.394, 0.992], ["S", 0.9069, 0.3944, 0.1177], ["W", 0.4071, 0.061, 0.0552], ["S", 0.0739, 0.7276, 0.9919], ["S", 0.0734, 0.7277, 0.1179], ["W", 0.2411, 0.2277, 0.0551], ["S", 0.9075, 0.8946, 0.9919], ["S", 0.9082, 0.8952, 0.1175], ["W", 0.4075, 0.5612, 0.055], ["S", 0.0746, 0.2281, 0.9921], ["S", 0.075, 0.2287, 0.1178], ["W", 0.5728, 0.8932, 0.0556], ["S", 0.2408, 0.5613, 0.992], ["S", 0.2411, 0.5616, 0.1176], ["W", 0.5741, 0.3948, 0.0555], ["S", 0.241, 0.0612, 0.9922], ["S", 0.2403, 0.0608, 0.1181], ["W", 0.7407, 0.728, 0.055], ["S", 0.4078, 0.3944, 0.9922], ["S", 0.4073, 0.3946, 0.1182], ["W", 0.9084, 0.0614, 0.0552], ["S", 0.5738, 0.7278, 0.9921], ["S", 0.5739, 0.7271, 0.1183], ["W", 0.7402, 0.228, 0.0555], ["S", 0.4074, 0.8946, 0.9923], ["S", 0.4066, 0.894, 0.1183], ["W", 0.907, 0.5611, 0.0549], ["S", 0.5739, 0.2285, 0.993], ["S", 0.5736, 0.2277, 0.1185], ["W", 0.0742, 0.8946, 0.0548], ["S", 0.7402, 0.5611, 0.9921], ["S", 0.7412, 0.5618, 0.1181], ["W", 0.074, 0.395, 0.055], ["S", 0.7406, 0.0598, 0.9936], ["S", 0.7407, 0.0608, 0.1182], ["Ta", 0.3469, 0.9763, 0.672], ["Ta", 0.9129, 0.6247, 0.4149], ["O", 0.9629, 0.5584, 0.4771], ["O", 0.8577, 0.1912, 0.5257], ["O", 0.6193, 0.6299, 0.6094], ["O", 0.3889, 0.573, 0.4979], ["O", 0.5842, 0.7134, 0.7085], ["O", 0.237, 0.6077, 0.7021], ["O", 0.8424, 0.7771, 0.2316], ["Y", 0.607, 0.4001, 0.7911], ["O", 0.628, 0.6012, 0.8174], ["O", 0.0008, 0.727, 0.8228], ["O", 0.6906, 0.1614, 0.8846], ["Ta", 0.8266, 0.7623, 0.5826], ["O", 0.9492, 0.6345, 0.733], ["Ta", 0.5496, 0.4177, 0.3573], ["O", 0.9311, 0.783, 0.4488], ["O", 0.6074, 0.0039, 0.5302], ["O", 0.3686, 0.3284, 0.321], ["O", 0.6359, 0.5559, 0.3052], ["Ta", 0.5012, 0.511, 0.6681], ["O", 0.0715, 0.3798, 0.4568], ["Y", 0.2381, 0.4143, 0.4055], ["O", 0.6026, 0.2361, 0.4378], ["O", 0.3843, 0.2663, 0.4103], ["O", 0.0721, 0.2449, 0.6303], ["O", 0.7995, 0.3872, 0.7527], ["O", 0.2802, 0.7578, 0.5262], ["O", 0.8485, 0.8183, 0.7611], ["O", 0.2959, 0.9971, 0.3263], ["Y", 0.6146, 0.8878, 0.6549], ["O", 0.4653, 0.7754, 0.5903], ["O", 0.3285, 0.4204, 0.7123], ["O", 0.9404, 0.3463, 0.8267], ["Ta", 0.9423, 0.0895, 0.6739], ["O", 0.0641, 0.4645, 0.2277], ["O", 0.3872, 0.2574, 0.8086], ["O", 0.4434, 0.6994, 0.794], ["O", 0.7397, 0.8429, 0.5303], ["O", 0.5608, 0.1589, 0.7943], ["O", 0.8206, 0.1816, 0.3296], ["O", 0.7035, 0.5333, 0.4122], ["O", 0.3795, 0.0001, 0.4789], ["O", 0.7461, 0.1062, 0.4274], ["O", 0.5079, 0.3962, 0.5028], ["O", 0.1133, 0.7203, 0.39], ["Ta", 0.729, 0.2448, 0.3808], ["O", 0.7938, 0.1103, 0.624], ["O", 0.4125, 0.0809, 0.893], ["O", 0.1097, 0.4964, 0.562], ["O", 0.9665, 0.1883, 0.2412], ["O", 0.3124, 0.5055, 0.6203], ["O", 0.867, 0.9507, 0.3266], ["O", 0.6097, 0.2902, 0.3363], ["Ta", 0.2368, 0.1313, 0.3502], ["Ta", 0.2027, 0.5368, 0.2807], ["O", 0.5251, 0.0303, 0.622], ["Ta", 0.3752, 0.0718, 0.8239], ["O", 0.3734, 0.1347, 0.7043], ["O", 0.1238, 0.0997, 0.2905], ["Ta", 0.5093, 0.7474, 0.3764], ["Ta", 0.9734, 0.409, 0.5107], ["O", 0.3563, 0.5301, 0.2523], ["O", 0.7035, 0.3112, 0.6396], ["O", 0.8964, 0.7084, 0.3411], ["O", 0.0526, 0.0163, 0.7055], ["Ta", 0.9528, 0.5394, 0.8013], ["O", 0.275, 0.9479, 0.5997], ["Ta", 0.762, 0.0088, 0.4862], ["O", 0.1428, 0.591, 0.8003], ["O", 0.524, 0.1861, 0.5484], ["Ta", 0.6525, 0.7588, 0.7826], ["Y", 0.75, 0.1401, 0.7942], ["Ta", 0.3146, 0.7326, 0.7633], ["O", 0.4394, 0.8851, 0.7088], ["Ta", 0.0289, 0.842, 0.7593], ["Ta", 0.7041, 0.1794, 0.5818], ["O", 0.7913, 0.4632, 0.8538], ["O", 0.0052, 0.877, 0.5489], ["O", 0.4542, 0.8906, 0.3731], ["O", 0.6336, 0.8292, 0.4355], ["O", 0.8393, 0.9032, 0.6359], ["O", 0.3015, 0.6277, 0.3595], ["O", 0.2451, 0.1192, 0.5056], ["O", 0.4821, 0.5591, 0.3956], ["Ta", 0.4422, 0.2099, 0.4796], ["Ta", 0.1572, 0.4189, 0.6754], ["O", 0.6103, 0.7726, 0.3162], ["Y", 0.2323, 0.202, 0.7447], ["O", 0.7656, 0.6184, 0.5295], ["O", 0.3239, 0.8806, 0.8059], ["O", 0.6994, 0.9259, 0.8185], ["Ta", 0.0703, 0.9733, 0.4801], ["Ta", 0.9736, 0.149, 0.3168], ["O", 0.787, 0.0458, 0.7197], ["O", 0.6393, 0.485, 0.7068], ["Ta", 0.3203, 0.618, 0.5576], ["O", 0.1533, 0.0, 0.4091], ["O", 0.8504, 0.6152, 0.6282], ["Y", 0.6329, 0.4239, 0.5759], ["O", 0.11, 0.383, 0.325], ["O", 0.8718, 0.4246, 0.3879], ["O", 0.7956, 0.3656, 0.547], ["O", 0.2241, 0.7248, 0.2808], ["O", 0.4531, 0.356, 0.6282], ["Ta", 0.4023, 0.9472, 0.5472], ["O", 0.1665, 0.0052, 0.7982], ["O", 0.0613, 0.2641, 0.7284], ["O", 0.1023, 0.1928, 0.3786], ["Ta", 0.8376, 0.4756, 0.6793], ["Y", 0.6145, 0.6289, 0.4777], ["O", 0.1793, 0.8507, 0.7095], ["Ta", 0.7871, 0.7579, 0.3029], ["Ta", 0.2678, 0.8212, 0.3467], ["O", 0.9535, 0.0481, 0.4724], ["O", 0.9843, 0.4387, 0.667], ["H", 0.3874, 0.4655, 0.2649], ["H", 0.0261, 0.1745, 0.2162], ["H", 0.9054, 0.7524, 0.214], ["H", 0.0061, 0.3608, 0.2255], ["H", 0.7229, 0.1256, 0.9136], ["H", 0.5888, 0.1256, 0.8915], ["H", 0.7799, 0.3842, 0.8754], ["H", 0.0348, 0.3619, 0.8266]]}, "definitions": "The barrier for holes is the channel's valence edge less the insulator's, and that for electrons is the insulator's conduction edge less the channel's. By our own rule, the glass's valence edge passes over one filled level for every 20 anions, which in oxides usually puts it 0.2 to 0.7 eV under the highest, and with nitrogen can put it further. Its conduction edge passes over up to as many empty levels that are spread over fewer than ten atoms.", "run_times": ["r²SCAN and HSE06 on the channel in our DFT code, 2 runs (3 to 12 atoms): 22 to 28 s each on 16 vCPUs (AMD EPYC, Intel Xeon).", "melt, quench and vibrations of the glass with PET-MAD, 6 runs (99 atoms): 1,159 to 2,492 s each on 4 vCPUs (AMD EPYC, Intel Xeon).", "r²SCAN relaxation of the glass in our DFT code, 6 runs (99 atoms): 208 to 518 s each on 16 vCPUs (AMD EPYC, Intel Xeon).", "levels of the glass in our DFT code, once with HSE06 and twice with dielectric-dependent PBE0, 6 runs (99 atoms): 199 to 825 s each on 16 vCPUs (AMD EPYC, Intel Xeon).", "melt and quench of the film with PET-MAD, 16 runs (124 atoms): 1,203 to 2,579 s each on 4 vCPUs (AMD EPYC, Intel Xeon).", "relaxation of the sheet on the film with PET-MAD and D3, 16 runs (160 atoms): 367 to 577 s each on 4 vCPUs (AMD EPYC, Intel Xeon).", "r²SCAN+rVV10 relaxation of the stack in our DFT code, 16 runs (160 atoms): 64 to 126 s each on 16 vCPUs (AMD EPYC, Intel Xeon)."]}